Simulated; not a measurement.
{"formula": "Ba2CuUO6", "space_group": "I4/mmm", "property": "electronic permittivity and Born charges", "method": {"name": "HSE06 perturbation theory, with the ions held, on the structure from r²SCAN, in its magnetic order and averaged over that order's domains", "program": "dft", "known_error": "In our tests of HSE06 on 15 magnetic insulators, beside four in which it gave no value or didn't finish, the electronic permittivity was typically 6% from the measured one, and no crystal's mean error was much over 10%, except in two compounds of Eu, whose values were 20 and 51% too high."}, "notes": ["The indices and the reflectance, at normal incidence, hold well below the gap and above the vibrations, and the polarisability is by Clausius and Mossotti's relation. A single permittivity is a mean over directions, and the single index and the reflectance follow from the mean electronic permittivity. The principal indices are listed lowest first, and the birefringence is their spread.", "Tensors have x along a and y in the plane of a and b, and a Born tensor is that of the atom at its site's listed position, with a row for each direction of the field. An element's sites are numbered in the structure's order.", "The values leave out spin–orbit coupling.", "The remaining notes are on the crystal's structure and ground state.", "With spin–orbit coupling a gap in r²SCAN is usually too narrow, so it needn't be nearer the real one than the gap without.", "r²SCAN can choose the wrong magnetic order, or give one to a crystal that really has none."], "caution": "Some of these results are doubtful; see the notes after them.", "structure": {"cell": {"a": 5.769, "c": 8.93}, "sites": [["Ba", "4d", 0, 0.5, 0.25], ["Cu", "2a", 0, 0, 0], ["U", "2b", 0, 0, 0.5], ["O", "4e", 0, 0, 0.2733], ["O", "8h", 0.2421, 0.2421, 0]], "relaxed_in": "r²SCAN", "starting_structure": "a calculated one from the Materials Project"}, "values": {"electronic_permittivity": 4.41, "refractive_index": 2.1, "principal_refractive_indices": [2.037, 2.131, 2.131], "birefringence": 0.093, "reflectance_below_the_gap": 0.126, "electronic_polarisability_Å3_per_formula_unit": 18.9, "electronic_permittivity_tensor": [[4.54, 0, 0], [0, 4.54, 0], [0, 0, 4.15]], "born_charges_e": [{"site": "Ba", "mean": 2.76, "tensor": [[2.71, 0, 0], [0, 2.71, 0], [0, 0, 2.87]]}, {"site": "Cu", "mean": 2.7, "tensor": [[3.01, 0, 0], [0, 3.01, 0], [0, 0, 2.08]]}, {"site": "U", "mean": 5.76, "tensor": [[5.84, 0, 0], [0, 5.84, 0], [0, 0, 5.59]]}, {"site": "O1", "mean": -2.23, "tensor": [[-1.58, 0, 0], [0, -1.58, 0], [0, 0, -3.53]]}, {"site": "O2", "mean": -2.38, "tensor": [[-2.77, -1.26, 0], [-1.26, -2.77, 0], [0, 0, -1.59]]}]}, "ground_state": {"method": "r²SCAN", "program": "dft", "energy_above_hull_meV_per_atom": 21, "magnetic_order": "antiferromagnetic"}, "notes_on_the_results": {"notes": ["Where the gap without exact exchange is narrow or closed, as it is here, HSE06's electronic permittivity can be far off.", "The structure's stability wasn't tested in HSE06. In r²SCAN a vibration at Γ is imaginary, at 56i cm⁻¹.", "The remaining notes are on the crystal's structure and ground state.", "Without a U, the gap in r²SCAN of a compound with moments on an open d shell can be several times too narrow."]}, "run_times": {"this_property": ["HSE06 single point (20 atoms, 32 k-points, spin-polarised): 3.3 min on 16 vCPUs (Intel Xeon).", "HSE06 DFPT permittivity and Born charges with their ground state (20 atoms, 32 k-points, spin-polarised): 19 min on 32 vCPUs (Intel Xeon).", "Together these used 11 vCPU-hours."]}}